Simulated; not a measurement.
{"formula": "SrY2Si3O10", "space_group": "P-1", "property": "band gap", "method": {"name": "HSE06, without phonons or spin–orbit coupling, but for the values that name the coupling", "program": "dft"}, "notes": ["Coordinates of k are in the reciprocal axes of the conventional cell."], "values": {"band_gap_eV": 6.82, "gap_type": "indirect", "valence_top_at": "zone-boundary point k = (0.5, 0.5, 0)", "conduction_bottom_at": "Γ", "least_direct_gap_eV": 6.95, "least_direct_gap_at": "Γ", "band_gap_with_spin_orbit_eV": 6.82}, "structure": {"cell": {"a": 6.763, "b": 6.901, "c": 9.281, "alpha": 72.31, "beta": 86.39, "gamma": 88.05}, "sites": [["Sr", "2i", 0.0977, 0.4057, 0.3179], ["Y", "2i", 0.3406, 0.237, 0.6903], ["Y", "2i", 0.3609, 0.7458, 0.9927], ["Si", "2i", 0.1651, 0.8583, 0.3319], ["Si", "2i", 0.1726, 0.2272, 0.0412], ["Si", "2i", 0.3791, 0.755, 0.6273], ["O", "2i", 0.0303, 0.2781, 0.618], ["O", "2i", 0.0329, 0.7088, 0.0371], ["O", "2i", 0.1153, 0.0855, 0.2195], ["O", "2i", 0.2397, 0.8859, 0.4883], ["O", "2i", 0.2698, 0.5445, 0.7169], ["O", "2i", 0.3184, 0.3994, 0.0656], ["O", "2i", 0.3226, 0.1029, 0.9546], ["O", "2i", 0.3308, 0.7427, 0.2506], ["O", "2i", 0.3862, 0.8945, 0.7404], ["O", "2i", 0.4116, 0.2929, 0.4482]], "relaxed_in": "r²SCAN", "starting_structure": "a measured one from the Crystallography Open Database"}, "ground_state": {"method": "r²SCAN", "program": "dft", "energy_above_hull_meV_per_atom": 0, "band_gap_eV": 5.75, "magnetic_order": "none"}, "notes_on_the_results": {"notes": ["Spin–orbit coupling doesn't change the gap in r²SCAN on this structure, and so is taken not to change HSE06's."], "on_the_method": {"known_error": "In our tests on 19 crystals other than halides to which it gave over 6 eV, HSE06 missed the measured gap, mostly an edge of absorption, by 0.65 eV on average, and was usually too narrow."}}, "run_times": {"this_property": ["HSE06 single point with band energies (32 atoms, 18 k-points, bands at 1 k-point): 29 s on 16 vCPUs (AMD EPYC).", "r²SCAN+SOC single point with band energies (32 atoms, 24 k-points, with a search for the band edges over many further k-points): 28 s on 16 vCPUs (AMD EPYC).", "Together these used 15 vCPU-minutes.", "Of these, the runs added for a study of the band edges with spin–orbit coupling (methods run: r²SCAN+SOC) used 7.5 vCPU-minutes.", "A calculation may also rest on runs that weren't added for it."]}}